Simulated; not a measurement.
{"formula": "AgInTe2", "space_group": "I-42d", "property": "point defect", "of": {"defect": "N on Te's site"}, "method": {"name": "r²SCAN+rVV10 supercell at one k-point, searched from several starting structures in PBEsol, corrected for its size, and set against HSE06's band edges", "program": "VASP 6.6.1, with our DFT code for the band edges and the permittivity, and pydefect 0.10.1 for the correction", "known_error": "Twenty-four acceptors' levels were 0.26 eV from measured ones on average, and mostly too deep; formation energies were 0.5 eV off for Schottky and Frenkel pairs, nearly all in halides, and a like calculation of neutral oxygen vacancies was 0.8 eV off."}, "notes": ["Charges from +1 to −1 were calculated, in a supercell of 48 atoms whose images lie 12.1 Å apart. There, at one mean-value k-point, away from Γ, VASP relaxed eight defect structures with PBEsol, and then, with r²SCAN+rVV10, the best at each charge that the defect held. A relaxation stops, often at its first step in the second functional, once it is predicted to gain under 4 meV more in the first or 8 meV in the second, and that gain is counted. One that runs out of steps may have up to 50 meV left. The size correction (after Kumagai and Oba) uses a static permittivity of 11.9 to 12.6 by axis.", "N₂ is taken as no richer than at 1000 K and 1 bar, and all else is at 0 K.", "Only the nearest neighbours are listed, so longer bonds may be left out.", "The remaining notes are on the crystal's structure and ground state.", "r²SCAN+rVV10 puts Cu's and Ag's filled d levels too high, so such a compound's gap is typically 0.6 to 1.1 eV too narrow, and can close.", "With spin–orbit coupling a gap in r²SCAN+rVV10 is usually too narrow, so it needn't be nearer the real one than the gap without."], "caution": "Some of these results are doubtful; see the notes after them.", "values": {"host_band_gap_eV": 0.99, "stable_charges": [0, -1], "transition_levels": [{"charges": "0/-1", "above_valence_band_eV": 0.03, "below_conduction_band_eV": 0.96, "kind": "shallow acceptor"}], "formation_energy_with_fermi_level_at_valence_band_top_eV": {"0": 3.58, "-1": 3.61}, "formation_energy_with_fermi_level_in_mid_gap_eV": 3.11, "growth_for_these_energies": {"favours_the_defect": "most", "chemical_potentials_from_elements_at_0_K_eV": {"N": -1.03, "Te": -0.42}, "in_equilibrium_with": ["elemental Ag", "N₂ gas at 1000 K and 1 bar", "solid InTe (structure by analogy)"]}}, "structure": {"cell": {"a": 6.476, "c": 12.758}, "sites": [["Ag", "4a", 0, 0, 0], ["In", "4b", 0, 0, 0.5], ["Te", "8d", 0.2457, 0.25, 0.125]], "relaxed_in": "r²SCAN+rVV10", "starting_structure": "a measured one from the Crystallography Open Database"}, "ground_state": {"method": "r²SCAN+rVV10", "program": "our DFT code", "energy_above_hull_meV_per_atom": 0, "magnetic_order": "none"}, "notes_on_the_results": {"notes": ["Aligned by the mean electrostatic potential, HSE06's valence-band top lies 0.27 eV below r²SCAN+rVV10's, and its conduction-band bottom 0.18 eV above r²SCAN+rVV10's, whose gap is 0.54 eV with the supercell's settings. These values leave out spin–orbit coupling, which narrows the ground state's gap by 0.19 eV. Unless it is said below, a deep level stays put while those edges move, so its depth changes by that edge's shift.", "The level (0/−1) is shallow: no deeper state of its hole was found by a search that began in PBEsol, and a hydrogen-like model with a calculated band mass of 0.3 free-electron masses binds it by roughly 0.028 eV.", "At a charge of −1, it has 2 In at 2.12 Å and 2 Ag at 2.23 Å, where Te had 2 Ag at 2.77 Å and 2 In at 2.81 Å, and lies 0.3 Å off the site, and 2 Ag atoms have moved 0.7 Å towards the defect's site.", "With the Fermi level at the valence-band top, the formation energy is 5.47 eV at a charge of +1. By these runs that charge is never stable, and in a larger cell the defect may not keep it."]}, "run_times": {"this_property": ["Our DFT code, r²SCAN single point, 2 runs (8 atoms): 7 s (32 k-points) and 9 s (147 k-points) on 4 vCPUs (Intel Xeon 6975P-C).", "Our DFT code, r²SCAN single point with band energies, 3 runs (8 atoms): from 8 s (5×5×5 k-mesh, bands at 3 k-points) to 17 s (5×5×5 k-mesh, bands at 61 k-points) on 4 vCPUs, summing to 37 s.", "Our DFT code, HSE06 single point, 2 runs (8 atoms, 75 k-points): 43 to 45 s each on 16 vCPUs (AMD EPYC).", "Our DFT code, r²SCAN DFPT Γ-point phonons, permittivity and Born charges with their ground state (8 atoms, 147 k-points, 147-point k-mesh for the density and further k-points of its own for the field's response): 68 s on 16 vCPUs (AMD EPYC).", "pydefect, finite-size charge corrections, 7 runs: 2 to 3 s each on 4 vCPUs (AMD EPYC), summing to 16 s.", "Its runs, timed or not, include those on the perfect crystal, and any on an element, but not those behind its hull of competing phases."]}}